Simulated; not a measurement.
{"formula": "Sc2GeSe4", "space_group": "Fd-3m", "property": "point defect", "of": {"defect": "Se vacancy"}, "method": {"name": "DD-RSH-CAM supercell at one k-point, with the atoms held where r²SCAN+rVV10 left them after a search in PBEsol, and corrected for its size", "program": "VASP 6.6.1, with our DFT code for the band gap and the permittivities, and pydefect 0.10.1 for the correction", "known_error": "Seven anion vacancies' levels were 0.2 eV from measured ones on average."}, "notes": ["Charges from +2 to 0 were calculated, in a supercell of 56 atoms whose images lie 11.3 Å apart. There, at one mean-value k-point, away from Γ, VASP relaxed six defect structures with PBEsol, and then, with r²SCAN+rVV10, the best at each charge that the defect held. A relaxation stops, often at its first step in the second functional, once it is predicted to gain under 4 meV more in the first or 8 meV in the second, and that gain is counted. One that runs out of steps may have up to 50 meV left. The size correction (after Kumagai and Oba) uses a static permittivity of 21."], "caution": "Some of these results are doubtful; see the notes after them.", "values": {"host_band_gap_eV": 1.27}, "structure": {"origin_choice": 2, "cell": {"a": 11.253}, "sites": [["Sc", "16c", 0, 0, 0], ["Ge", "8b", 0.375, 0.375, 0.375], ["Se", "32e", 0.2402, 0.2402, 0.2402]], "relaxed_in": "r²SCAN+rVV10", "starting_structure": "a calculated one from the Open Quantum Materials Database"}, "ground_state": {"method": "r²SCAN+rVV10", "program": "our DFT code", "energy_above_hull_meV_per_atom": 88, "magnetic_order": "none"}, "notes_on_the_results": {"notes": ["VASP then ran DD-RSH-CAM on two of the defect's structures and on the perfect cell, with the atoms held. Those are the states that were stable in r²SCAN or might become so, and the hybrid hasn't tested any other charge. The valence-band top is the perfect cell's highest level, moved by r²SCAN's step from its k-point to the true top, and the gap of 1.3 eV is DD-RSH-CAM's by our DFT code. DD-RSH-CAM's share of exact exchange falls from 100% at short range to 8% at long range, which is the inverse of the crystal's electronic permittivity, and is half way between at 0.4 Å.", "The study in r²SCAN has these doubts. A separate search, for the crystal's doping limits, found this defect lower, with a formation energy at the valence-band top of 4.93 eV at a charge of −2. So which charges are stable isn't settled, nor is any level or energy that this undercuts. The hybrid ran only on its structures, so a level beside a charge of +2, +1, 0 and −2 isn't settled here either.", "A carrier is widely spread in the hybrid. In so small a cell its exchange with itself and the size correction then make its level too deep, so that isn't settled.", "As the Fermi level rises through the gap, the defect's charge seems to go from +2 to +1, then 0. (+2/+1) isn't settled, and came out 0.96 eV above the valence-band top and 0.31 eV below the conduction-band bottom. (+1/0) isn't settled: at a charge of 0, a further electron may well be held like the one before it, but this method can't show by how much. It isn't known whether the defect can turn negative.", "Counting from the valence-band top, the study from r²SCAN+rVV10's energies, in HSE06's gap of 1.2 eV, has (+2/+1) shallow, about 0.078 eV from the conduction-band bottom by a hydrogen-like model; (+1/0) shallow, about 0.02 eV from the conduction-band bottom by a hydrogen-like model. Not all of that study's levels are settled.", "At a charge of +2, its nearest Ge (at first 2.63 Å away) moves about 0.3 Å inwards, and its 3 nearest Sc (at first 2.71 Å away) move about 0.35 Å outwards. At a charge of +1, with one unpaired electron, its nearest Ge (at first 2.63 Å away) moves about 0.3 Å inwards, and its 3 nearest Sc (at first 2.71 Å away) move about 0.35 Å outwards.", "At a charge of +1 a carrier has a wide orbital, which in so small a cell gains up to 0.13 eV too much by exchange with itself, so it may be bound that much less.", "The remaining notes are on the crystal's structure and ground state.", "Another structure of this formula, one built by analogy in space group Pnma, lies 16 meV per atom below the crystal.", "At its size, the gap in r²SCAN+rVV10 is typically 20 to 40% too narrow, by our tests, and can be under half the real one."]}, "run_times": {"this_property": ["Our DFT code, r²SCAN DFPT permittivity and Born charges with their ground state (14 atoms, 4×4×4 k-mesh, 6×6×6 k-mesh for the density and further k-points of its own for the field's response): 46 s on 16 vCPUs (AMD EPYC).", "Our DFT code, RPA@r²SCAN dielectric matrix at one q-point with its ground state (14 atoms, 1 k-point, 1,486 empty bands, 150 eV screening cutoff): 28 s on 16 vCPUs (AMD EPYC).", "Our DFT code, DD-RSH-CAM single point (14 atoms, 4×4×4 k-mesh): 79 s on 16 vCPUs (Intel Xeon 6975P-C).", "Our DFT code, DD-RSH-CAM's screened stand-in single point with band energies (14 atoms, 4×4×4 k-mesh, bands at 2 k-points): 83 s on 16 vCPUs (Intel Xeon 6975P-C).", "Our DFT code, r²SCAN single point, 2 runs (14 atoms): 8 s (3×3×3 k-mesh) and 10 s (5×5×5 k-mesh) on 4 vCPUs (AMD EPYC).", "Our DFT code, r²SCAN single point with band energies, 3 runs (14 atoms, 4×4×4 k-mesh): from 12 s (bands at 15 k-points) to 16 s (bands at 33 k-points) on 4 vCPUs (AMD EPYC), summing to 42 s.", "Our DFT code, HSE06 single point with band energies (14 atoms, 4×4×4 k-mesh, bands at 2 k-points): 1.9 min on 16 vCPUs (AMD EPYC).", "Our DFT code, r²SCAN single point with band energies (14 atoms, 4×4×4 k-mesh, bands at 4 k-points): 9 s on 4 vCPUs (AMD EPYC).", "Our DFT code, r²SCAN DFPT Γ-point phonons, permittivity and Born charges with their ground state (14 atoms, 4×4×4 k-mesh, 6×6×6 k-mesh for the density and further k-points of its own for the field's response): 73 s on 16 vCPUs (AMD EPYC).", "pydefect, finite-size charge corrections, 6 runs: 2 to 3 s each on 4 vCPUs, summing to 15 s.", "Its runs, timed or not, include those on the perfect crystal, and the semilocal search for the defect's structures."]}}